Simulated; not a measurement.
{"material": "amorphous Ge₂₉Ga₂₈Te₂₆Se₁₇", "nominal_atomic_percent": {"Ga": 28.0, "Ge": 29.0, "Se": 17.0, "Te": 26.0}, "how_its_cells_were_made": "A learned potential (a NEP) cooled 6 melts of about 100 atoms (starting temperature 1200 K) at 0.7 K/ps, under 0.3 GPa, and another, PET-MAD, annealed them. VASP, in r²SCAN+rVV10 without spin, then relaxed each glass's atoms and volume at 0 K. The melts were cooled under a load, which was chosen to bring six trial glasses near their measured densities. So fast a quench leaves more disorder than a real glass has, and the composition may really crystallise or unmix.", "cell": "Number 2 of 6. One cell's values scatter about the glass's.", "atoms_in_the_cell": {"Ga": 28, "Ge": 29, "Se": 17, "Te": 26}, "structure": {"method": "A learned potential's quench, last relaxed in r²SCAN+rVV10 by our DFT code.", "cubic_cell_side_angstrom": 14.108, "positions_angstrom": {"Ga": [[2.47, 7.03, 7.58], [5.98, 8.37, 7.9], [11.47, 11.03, 11.37], [13.64, 8.74, 12.37], [6.15, 5.1, 6.96], [1.85, 10.68, 6.27], [7.24, 10.64, 10.66], [3.8, 4.0, 4.39], [8.08, 7.85, 1.18], [4.8, 6.35, 0.71], [4.37, 14.01, 3.68], [9.49, 2.79, 2.46], [3.39, 10.84, 2.88], [13.57, 5.12, 10.81], [11.12, 9.93, 1.4], [0.04, 11.44, 3.03], [11.71, 3.77, 6.92], [8.32, 2.95, 9.32], [7.63, 4.52, 13.4], [10.99, 6.69, 4.22], [5.47, 6.27, 10.82], [10.13, 7.06, 7.9], [0.74, 8.4, 4.3], [3.99, 12.49, 9.09], [8.75, 13.65, 3.83], [6.11, 1.12, 6.47], [13.55, 12.23, 11.84], [0.37, 13.71, 7.71]], "Ge": [[1.38, 3.46, 7.15], [1.1, 13.29, 1.78], [6.35, 12.21, 0.65], [10.44, 12.05, 4.73], [13.23, 4.73, 2.56], [11.76, 1.84, 5.37], [9.83, 13.34, 13.7], [3.71, 12.55, 11.63], [9.87, 0.14, 11.4], [11.8, 11.86, 2.67], [13.0, 2.39, 3.29], [2.03, 1.1, 6.51], [13.94, 13.64, 13.83], [10.74, 3.2, 9.04], [13.82, 14.05, 10.08], [11.85, 1.49, 10.5], [1.04, 1.41, 2.69], [2.83, 1.75, 4.28], [9.25, 10.06, 5.92], [6.71, 8.3, 11.73], [0.37, 1.83, 13.1], [1.47, 1.45, 10.95], [11.82, 13.55, 0.93], [8.17, 13.69, 1.39], [6.68, 9.86, 1.11], [6.94, 5.03, 9.25], [0.97, 5.5, 0.97], [13.72, 5.15, 6.55], [13.44, 6.37, 4.41]], "Se": [[7.83, 0.94, 8.04], [12.08, 8.89, 10.58], [11.52, 1.79, 1.45], [2.77, 12.3, 4.73], [1.07, 10.57, 12.4], [4.01, 7.78, 9.33], [13.77, 10.41, 5.3], [11.15, 9.02, 7.07], [6.41, 13.4, 4.88], [4.06, 0.77, 7.82], [7.99, 7.31, 9.11], [2.83, 8.54, 5.7], [0.17, 6.85, 8.16], [1.45, 9.51, 2.18], [3.37, 4.86, 6.76], [1.64, 11.63, 8.41], [9.42, 1.83, 4.69]], "Te": [[12.59, 7.99, 0.61], [8.93, 7.35, 12.87], [9.66, 10.74, 13.39], [11.07, 5.66, 10.08], [11.89, 13.57, 6.54], [1.07, 6.63, 12.06], [6.21, 10.98, 8.14], [3.93, 1.11, 11.64], [9.54, 8.74, 3.33], [9.57, 12.02, 9.78], [7.21, 2.06, 1.41], [4.76, 8.81, 13.7], [6.96, 5.68, 2.06], [2.01, 2.94, 0.72], [8.1, 1.99, 11.74], [3.68, 12.98, 1.23], [4.6, 4.74, 12.76], [9.65, 5.25, 6.04], [10.61, 5.17, 1.93], [12.38, 3.26, 12.46], [5.7, 9.95, 3.5], [6.19, 7.26, 5.6], [3.08, 5.98, 2.81], [1.57, 3.81, 9.77], [6.39, 12.67, 12.12], [6.29, 3.33, 5.02]]}}, "density": {"method": "The volume that VASP's r²SCAN+rVV10 gave after the learned potential's quench.", "known_error": "It was about 4% under the measured density in 32 chalcogenide glasses and films.", "g_per_cm3": 5.16}, "thermal_conductivity": {"method": "Calculated by the harmonic theory of Allen and Feldman, in r²SCAN+rVV10 without spin, by our plane-wave PAW DFT code. That relaxed the cell's atoms again at its volume, to 0.003 eV/Å, and found its force constants by perturbation theory, at 420 eV and Γ. They were interpolated to 4×4×4 wavevectors. The long-ranged forces of the Born charges are left out in this cell, where the filled and empty levels at that k-point, which may be a defect's, lie within 0.5 eV, and the levels there are smeared by 0.05 eV. A mode's diffusivity sums its couplings to the others by the heat flux, and we gave that sum's delta function a Gaussian's standard deviation of 0.44 meV, which is four spacings of the lower half of the modes. The modes have Bose–Einstein statistics, and the structure is frozen at every temperature. Anharmonicity, the long free paths of sound waves, any electrons' heat and a film's interfaces are left out.", "known_error": "It usually reads low, and it failed its check on changes. For about 35 chalcogenide glasses and films at room temperature, it gave a median of about 0.75 of the measured value, and 0.6 to 1.15 for eight in ten. Most bulk selenides read about 0.7, as did Ge₂Sb₂Te₅, the best-measured film, while one laboratory's films and two Te-rich glasses mostly read high. It followed the changes among bulk Ge–Ga–Se glasses, but among like tellurides it did worse than assuming none. Other temperatures are unchecked, and many such glasses soften or crystallise below 600 K.", "at_300_k_w_per_m_k": 0.199, "along_x_y_and_z_at_300_k_w_per_m_k": [0.174, 0.235, 0.187], "by_temperature_w_per_m_k": {"100 K": 0.176, "150 K": 0.189, "200 K": 0.194, "250 K": 0.197, "300 K": 0.199, "400 K": 0.2, "500 K": 0.201, "600 K": 0.201}}, "run_times": ["r²SCAN+rVV10 relaxation, perturbation theory and Allen–Feldman sums in our DFT code (100 atoms): 3,270 s on 16 vCPUs (AMD EPYC)."]}